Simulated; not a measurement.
{"formula": "Sc4PtCu2Zn", "space_group": "R-3m", "property": "relaxed structure and formation energy", "method": {"name": "r²SCAN", "program": "dft", "known_error": "On alloys and other crystals with few anions or none in our tests, it missed measured formation enthalpies by 0.05 eV per atom and volumes by 1.5% on average. Its competing phases and elements may have used one too. Put on one zero, their energies agreed within 0.13 meV per atom in nine of ten, but about one magnetic run in fifty ended in another state."}, "notes": ["A learned potential took the relaxation's first steps, and DFT finished it. No distortion of lower symmetry was looked for, except any that an order of spins or orbitals brings, so the crystal may be unstable against one.", "The values with spin–orbit coupling rest on a further run, with no atom moved. All the others leave it out.", "The hull is built from a list of measured and predicted phases of these elements, in the same method. Most of those were relaxed by a learned potential and then loosely by DFT, which in a few left the potential's cell as it was.", "In our tests the cohesive energies of 22 transition metals missed by 0.4 eV per atom on average, and a compound carries its elements' errors in proportion.", "The states at the Fermi level are averaged over about 0.1 eV.", "A label such as Sc1 counts that element's sites, in the structure's order.", "The formation energy is relative to hcp Sc (ferromagnetic in r²SCAN, unlike the real metal; the moments lower that metal by about 40 meV per Sc atom), fcc Pt, fcc Cu and hcp Zn.", "Our list of phases has no other structure of this formula, so none was compared."], "values": {"formation_energy_eV_per_atom": -0.596, "energy_above_hull_meV_per_atom": 0, "cohesive_energy_eV_per_atom": 4.48, "band_gap_eV": 0.0, "states_at_fermi_level_per_eV_per_atom": 0.53, "unenhanced_sommerfeld_coefficient_mJ_per_K2_per_mol_of_atoms": 1.25, "density_g_per_cm3": 6.72, "volume_Å3_per_atom": 17.52, "magnetic_order": "none", "formation_energy_with_spin_orbit_eV_per_atom": -0.594, "band_gap_with_spin_orbit_eV": 0.0, "states_at_fermi_level_with_spin_orbit_per_eV_per_atom": 0.52, "dimensions_of_bonding": 3, "is_polar": false, "nearest_neighbours_Å": {"Sc–Cu": 2.77, "Sc–Pt": 2.79, "Sc–Zn": 2.85}, "neighbours": {"Sc1": "4 Cu (1 at 2.77 and 3 at 2.78 Å), 1 Pt at 2.79 Å, 3 Zn at 2.85 Å and 6 Sc (3 at 3.27 and 3 at 3.33 Å)", "Sc2": "3 Pt at 2.82 Å, 1 Zn at 2.88 Å, 4 Cu (3 at 2.89 and 1 at 2.92 Å) and 6 Sc (3 at 3.23 and 3 at 3.27 Å)", "Pt": "8 Sc (2 at 2.79 and 6 at 2.82 Å) [cube]", "Cu": "8 Sc at 2.77 to 2.92 Å and 3 Zn at 3.20 Å", "Zn": "8 Sc (6 at 2.85 and 2 at 2.88 Å) and 6 Cu at 3.20 Å"}, "shortest_distances_of_other_pairs_Å": {"Pt–Cu": 3.34}, "lowest_mixture_of_other_formulas": [{"formula": "Sc4PtCu3", "space_group": "R-3m", "share_of_atoms": 0.4, "formation_energy_eV_per_atom": -0.56, "structure_is_by_analogy": true}, {"formula": "Sc3PtCu2", "space_group": "P-3m1", "share_of_atoms": 0.3, "formation_energy_eV_per_atom": -0.653, "structure_is_from": "Alexandria"}, {"formula": "Sc6PtZn5", "space_group": "Cmmm", "share_of_atoms": 0.3, "formation_energy_eV_per_atom": -0.579, "structure_is_from": "Alexandria"}], "energy_above_that_mixture_meV_per_atom": -3}, "structure": {"cell": {"a": 4.622, "c": 22.725}, "sites": [["Sc", "6c", 0, 0, 0.1228], ["Sc", "6c", 0, 0, 0.3734], ["Pt", "3a", 0, 0, 0], ["Cu", "6c", 0, 0, 0.2447], ["Zn", "3b", 0, 0, 0.5]], "relaxed_in": "r²SCAN", "before_relaxation": {"source": "a calculated one from the Alexandria database", "space_group": "R-3m", "cell": {"a": 4.654, "c": 22.863}, "sites": [["Sc", "6c", 0, 0, 0.1228], ["Sc", "6c", 0, 0, 0.3733], ["Pt", "3a", 0, 0, 0], ["Cu", "6c", 0, 0, 0.2443], ["Zn", "3b", 0, 0, 0.5]]}}, "notes_on_the_results": {"notes": ["The relaxed crystal is itself among the listed phases, one from Alexandria.", "No lower state came from starting with parallel spins."]}, "run_times": {"relaxation_and_ground_state": ["The learned potential PET-MAD, first guess at the structure, which DFT may not use (8 atoms): 9 s on 4 vCPUs (Intel Xeon).", "r²SCAN single point, 5 runs (8 atoms): from 9 s (256 k-points, light settings) to 16 s (784 k-points) on 4 vCPUs (AMD EPYC), summing to 63 s.", "r²SCAN relaxation (8 atoms, 256 k-points, 5 steps): 15 s on 4 vCPUs (AMD EPYC).", "r²SCAN single point with band energies (8 atoms, 392 k-points, bands at 154 k-points): 24 s on 4 vCPUs (AMD EPYC).", "r²SCAN single point with density of states (8 atoms, 196 k-points, 1,568-point k-mesh for the density of states): 17 s on 4 vCPUs (AMD EPYC).", "r²SCAN+SOC single point with density of states (8 atoms, 196 k-points, 1,568-point k-mesh for the density of states): 24 s on 16 vCPUs (AMD EPYC).", "Together these used 15 vCPU-minutes."]}}